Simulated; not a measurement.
{"title": "Ir dissolved in TiAl₃", "series": ["Guests in TiAl₃, on the Al site", "Guests in TiAl₃, on the Ti site", "Ir in intermetallic compounds, on a host atom's site"], "method": "Plane-wave PAW DFT in our DFT code, in a neutral periodic cell of the ideal crystal, of fixed size, at 0 K, with no zero-point energy or spin–orbit coupling. The learned potential PET-MAD-S 1.6 proposed starting structures, and gives none of the values. r²SCAN relaxed them with quicker settings: a 2×2×2 k-mesh, a smearing of 0.2 eV, coarser grids, larger cores for a host's late metals, and plane waves that fade out around 390 eV. r²SCAN's energies are single points at those structures, on a 6×6×5 mesh (interpolated from a coarser one) with that cutoff at 570 eV and a search for lower electronic and magnetic states, and are extrapolated from a smearing of 0.1 eV to none. PBEsol, RPBE and optB86b-vdW gave single points on the coarse mesh, with spin only where r²SCAN has moments and with those structures stretched to each one's own lattice, and take r²SCAN's correction for the mesh.", "definitions": "A solution energy is that of putting one guest atom in the crystal, and is positive where that costs energy. The guest comes from face-centred cubic Ir. A removed host atom goes to a reservoir at either of two limits. Each is where the host meets that pure element (hexagonal close-packed Ti; face-centred cubic Al) or, if that comes first, where the other element's vacancies cost nothing. Each method has its own limits, which are named as in r²SCAN. These are outer bounds, which ignore antisites, the host's other compounds and any that the guest would form. A relaxation volume is by how much the defect would swell the crystal at a fixed shape (which the bulk modulus also assumes), from the cell's pressure. The strain energy is roughly what that swelling would take off the solution energy, and hasn't been taken off. A route's highest saddle includes the making of any vacancy, and so is its activation energy in equilibrium, along its easiest direction. Routes and sites that aren't listed aren't compared, and may be lower.", "known_errors": "These solution energies haven't been checked against measurements. In compounds, activation energies were on average 51% off the measured ones, and 9 of 10 were too high. That misses our mark for the values. In tests, a final mesh 1.6 times as dense moved 9 solution energies by 0.03 eV on average (0.9% of their size, and 0.06 eV at most). Cells of twice the size moved 15 solution energies by 0.05 eV on average (1.4% of their size, and 0.19 eV at most). VASP in our DFT code's place moved 9 solution energies by 0.01 eV on average (0.3% of their size, and 0.03 eV at most).", "doubts": ["Some of these results are doubtful; see the notes after them."], "host": {"name": "TiAl₃", "structure": "TiAl₃ type", "space_group": "I4/mmm (139)", "r²SCAN lattice constants, Å": [3.825, 3.825, 8.56], "r²SCAN bulk modulus, GPa": 115, "supercell": "108 sites, at least 11.48 Å from their images", "formation energy, eV per atom": {"r²SCAN": -0.44, "PBEsol": -0.4, "RPBE": -0.39, "optB86b-vdW": -0.4}, "r²SCAN mean Bader charges, e": {"Ti": 0.9, "Al": -0.3}, "r²SCAN chemical potentials, in eV from the pure elements'": {"Ti-rich": {"Ti": 0.0, "Al": -0.58}, "Al-rich": {"Ti": -1.74, "Al": 0.0}}}, "sites": {"on the Ti site": {"solution energy, eV": {"against pure Ti": {"r²SCAN": 0.13, "PBEsol": 0.22, "RPBE": 0.13, "optB86b-vdW": 0.17}, "Ti-rich": {"r²SCAN": 0.13, "PBEsol": 0.22, "RPBE": 0.13, "optB86b-vdW": 0.17}, "Al-rich": {"r²SCAN": -1.61, "PBEsol": -1.4, "RPBE": -1.43, "optB86b-vdW": -1.45}}, "agreement": "r²SCAN, PBEsol, RPBE and optB86b-vdW put its value against pure Ti from 0.13 to 0.22 eV, a spread of 69% of r²SCAN's value.", "in r²SCAN": {"guest's nearest atoms' distances, Å": {"Al": [2.66, 2.66, 2.66, 2.66, 2.89, 2.89, 2.89, 2.89, 2.89, 2.89, 2.89, 2.89]}, "guest's Bader charge, e": -3.45, "guest's Bader volume, Å³": 32.4, "guest's moment, μB": 0.0, "relaxation volume, Å³": -6.4, "those distances in the perfect crystal, Å": {"Al": [2.71, 2.71, 2.71, 2.71, 2.87, 2.87, 2.87, 2.87, 2.87, 2.87, 2.87, 2.87]}, "guest's distance from the site, Å": 0.0, "largest move of a host atom, Å": 0.04, "strain energy of the fixed cell, eV": 0.01, "atoms around the guest (x y z from it, Å)": "Al -1.88 -1.88 0.00; Al 1.88 1.88 0.00; Al 1.88 -1.88 0.00; Al -1.88 1.88 0.00; Al 0.00 -1.93 2.15; Al 1.93 0.00 2.15; Al -1.93 0.00 2.15; Al 0.00 1.93 2.15; Al 0.00 -1.93 -2.16; Al -1.93 0.00 -2.16; Al 1.93 0.00 -2.15; Al 0.00 1.93 -2.16"}}, "on the Al site": {"solution energy, eV": {"against pure Al": {"r²SCAN": -0.45, "PBEsol": -0.33, "RPBE": -0.41, "optB86b-vdW": -0.35}, "Ti-rich": {"r²SCAN": -1.03, "PBEsol": -0.87, "RPBE": -0.93, "optB86b-vdW": -0.88}, "Al-rich": {"r²SCAN": -0.45, "PBEsol": -0.33, "RPBE": -0.41, "optB86b-vdW": -0.35}}, "agreement": "r²SCAN, PBEsol, RPBE and optB86b-vdW put its value against pure Al from -0.45 to -0.33 eV, a spread of 27% of r²SCAN's value.", "in r²SCAN": {"guest's nearest atoms' distances, Å": {"Al": [2.67, 2.67, 2.67, 2.67, 2.78, 2.78, 2.79, 2.79], "Ti": [2.82, 2.82, 2.83, 2.83]}, "guest's Bader charge, e": -3.69, "guest's Bader volume, Å³": 30.9, "guest's moment, μB": 0.0, "relaxation volume, Å³": -2.6, "those distances in the perfect crystal, Å": {"Al": [2.71, 2.71, 2.71, 2.71, 2.87, 2.87, 2.87, 2.87], "Ti": [2.87, 2.87, 2.87, 2.87]}, "guest's distance from the site, Å": 0.01, "largest move of a host atom, Å": 0.11, "strain energy of the fixed cell, eV": 0.0, "atoms around the guest (x y z from it, Å)": "Al 1.89 1.89 0.01; Al -1.89 1.89 0.01; Al 1.89 -1.89 0.01; Al -1.89 -1.89 0.01; Al 1.90 0.00 -2.03; Al -1.90 0.00 -2.03; Al 0.00 1.90 2.04; Al 0.00 -1.90 2.04; Ti 0.00 1.89 -2.08; Ti 0.00 -1.90 -2.08; Ti 1.90 0.00 2.10; Ti -1.90 0.00 2.10", "each Wyckoff site's energy over the lowest, with the quicker settings, eV": [["2b", 0.89], ["4d", 0.0]]}}}, "compared": {"Ti-rich": {"lowest of these sites": {"r²SCAN": "Al site", "PBEsol": "Al site", "RPBE": "Al site", "optB86b-vdW": "Al site"}, "each route's highest saddle over the guest on its lowest site, eV": {"by Al vacancies": {"r²SCAN": 3.1, "PBEsol": 3.01, "RPBE": 2.79, "optB86b-vdW": 2.83}}}, "Al-rich": {"lowest of these sites": {"r²SCAN": "Ti site", "PBEsol": "Ti site", "RPBE": "Ti site", "optB86b-vdW": "Ti site"}, "each route's highest saddle over the guest on its lowest site, eV": {"by Al vacancies": {"r²SCAN": 4.84, "PBEsol": 4.62, "RPBE": 4.32, "optB86b-vdW": 4.47}}}}, "notes_on_the_results": {"doubts": ["The route by Al vacancies has doubts, which its own record lists."]}, "run_times": ["r²SCAN relaxation of the perfect supercell, in our DFT code (108 atoms): 36 s on 16 vCPUs (AMD EPYC).", "r²SCAN single points at the full cutoff, on the fine mesh with a search for lower electronic states, and on the coarse mesh, in our DFT code, 3 runs (108 atoms): 334 to 1,243 s each on 32 vCPUs (AMD EPYC, Intel Xeon).", "single points in PBEsol, RPBE, optB86b-vdW, in our DFT code, 3 runs (108 atoms): 158 to 161 s each on 8 vCPUs (AMD EPYC, Intel Xeon).", "relaxations of a reference crystal or molecule in each functional, in our DFT code, 8 runs (1 to 4 atoms): 6 to 109 s each on 8 vCPUs (AMD EPYC).", "a search for single sites' forms with the learned potential PET-MAD-S 1.6, which only proposes structures, 2 runs (108 atoms): 94 to 231 s each on 4 vCPUs (Intel Xeon).", "r²SCAN relaxations of one site, in our DFT code, 2 runs (108 atoms): 199 to 609 s each on 8 vCPUs (AMD EPYC, Intel Xeon)."]}